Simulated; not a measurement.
{"formula": "Rb3Ca2H7", "space_group": "I4/mmm", "property": "effective masses", "method": {"name": "r²SCAN without spin–orbit coupling or phonons, as the bare bands' conductivity masses, averaged over each edge's carriers at 300 K", "program": "The DFT code and BoltzTraP2 26.3.1", "known_error": "We have no test on bands as narrow as its holes', whose masses depend strongly on the functional, and whose real carriers often hop as small polarons, while in our tests the electrons' masses of 12 semiconductors were 8% off HSE06's."}, "notes": ["A carrier's mass is the harmonic mean over directions.", "The distance to the next band is the least at one k-point, among the states within 0.1 eV of the edge.", "Coordinates of k are in the reciprocal axes of the conventional cell.", "The remaining notes are on the crystal's structure and ground state.", "The gap in r²SCAN is typically 20 to 30% too narrow, by our tests."], "values": {"electron_mass_mₑ": 0.84, "electron_masses_by_direction_mₑ": {"in the ab plane": 0.57, "along c": 21}, "electron_density_of_states_mass_mₑ": 2.6, "effective_density_of_conduction_states_at_300_K_per_cm3": 1.1e+20, "conduction_bottom_at": "zone-boundary point k = (0.5, 0, 0.5)", "distance_to_the_next_conduction_band_eV": 0.6, "hole_mass_mₑ": 3.2, "hole_masses_by_direction_mₑ": {"in the ab plane": 2.6, "along c": 5.7}, "hole_density_of_states_mass_mₑ": 6.6, "effective_density_of_valence_states_at_300_K_per_cm3": 4.2e+20, "valence_top_at": "zone-boundary point k = (0.5, 0, 0.5)", "distance_to_the_next_valence_band_eV": 0.0}, "structure": {"cell": {"a": 4.498, "c": 23.778}, "sites": [["Rb", "2a", 0, 0, 0], ["Rb", "4e", 0, 0, 0.1862], ["Ca", "4e", 0, 0, 0.4045], ["H", "2b", 0, 0, 0.5], ["H", "4e", 0, 0, 0.3081], ["H", "8g", 0, 0.5, 0.0949]], "relaxed_in": "r²SCAN", "starting_structure": "a calculated one, made by putting other elements into a structure from the Materials Project or the Crystallography Open Database and relaxing it with the learned potential PET-OMat"}, "ground_state": {"method": "r²SCAN", "program": "dft", "energy_above_hull_meV_per_atom": 6, "magnetic_order": "none"}, "run_times": {"this_property": ["r²SCAN single point with band energies, 2 runs (12 atoms, 49 k-points): 6 s (bands at 2 k-points) and 9 s (bands at 30 k-points) on 4 vCPUs (Intel Xeon).", "r²SCAN single point with band energies, 4 runs (12 atoms, 49 k-points): from 6 s (bands at 220 k-points) to 22 s (bands at 320 k-points) on 16 vCPUs, summing to 46 s.", "BoltzTraP2, band interpolation and Boltzmann transport (12 atoms, 7 bands, 370 irreducible k-points): 5 s on 4 vCPUs (Intel Xeon).", "Together these used 14 vCPU-minutes."]}}